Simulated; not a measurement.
{"formula": "KGeO(PO4)", "space_group": "Pna2_1", "property": "spin–orbit splittings at the band edges", "method": {"name": "r²SCAN with spin–orbit coupling", "program": "dft", "known_error": "In our tests on 11 semiconductors with no atom heavier than tellurium, r²SCAN's split-off energies were typically 5% under the measured ones (in Carrier and Wei, arXiv:cond-mat/0403409), while its gaps are usually too narrow, and its spin splittings have had only one test against measurement (Sakano et al., arXiv:1205.3005)."}, "notes": ["The bands, and so the gap, were made self-consistent with spin–orbit coupling, with no atom moved.", "The remaining notes are on the crystal's structure and ground state.", "The gap in r²SCAN is typically 20 to 30% too narrow, by our tests."], "structure": {"cell": {"a": 12.619, "b": 6.305, "c": 10.069}, "sites": [["K", "4a", 0.1087, 0.1889, 0], ["K", "4a", 0.1192, 0.779, 0.253], ["Ge", "4a", 0.1294, 0.498, 0.5641], ["Ge", "4a", 0.2489, 0.754, 0.8131], ["P", "4a", 0.0024, 0.6668, 0.8144], ["P", "4a", 0.1799, 0.0037, 0.5623], ["O", "4a", 0.0141, 0.4831, 0.4336], ["O", "4a", 0.0172, 0.5262, 0.6899], ["O", "4a", 0.0986, 0.812, 0.837], ["O", "4a", 0.0957, 0.1933, 0.2912], ["O", "4a", 0.1098, 0.1961, 0.5934], ["O", "4a", 0.109, 0.8115, 0.5323], ["O", "4a", 0.2235, 0.4668, 0.4302], ["O", "4a", 0.2298, 0.5465, 0.6881], ["O", "4a", 0.243, 0.46, 0.1773], ["O", "4a", 0.2456, 0.5413, 0.9432]], "relaxed_in": "r²SCAN", "starting_structure": "a measured one from the Crystallography Open Database"}, "values": {"r²SCAN_gap_without_the_coupling_eV": 4.42, "r²SCAN_gap_with_the_coupling_eV": 4.42, "valence_top_at": "Γ", "conduction_bottom_at": "Γ", "valence_spin_splitting_meV": 0, "valence_spin_splitting_coefficient_α_eV_Å": "under 0.05", "conduction_spin_splitting_meV": 0, "conduction_spin_splitting_coefficient_α_eV_Å": "under 0.05"}, "ground_state": {"method": "r²SCAN", "program": "dft", "energy_above_hull_meV_per_atom": 0, "magnetic_order": "none"}, "notes_on_the_results": {"notes": ["Without the coupling, neither edge is a threefold level that lies clear of the other bands, so no split-off energy is given.", "Spins at the valence edge: the band's two branches lie within 1 meV of each other. Near Γ they have no splitting that is linear in k, or one with a coefficient under 0.05 eV Å.", "Spins at the conduction edge: the band's two branches lie within 1 meV of each other. Near Γ they have no splitting that is linear in k, or one with a coefficient under 0.05 eV Å."]}, "run_times": {"this_property": ["r²SCAN+SOC single point with band energies (64 atoms, 12 k-points, with a search for the band edges over many further k-points): 9.8 min on 16 vCPUs (AMD EPYC)."]}}